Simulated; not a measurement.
{"formula": "Cs2CdCl3F", "space_group": "Immm", "property": "orbital make-up of the electronic states", "method": {"name": "r²SCAN+rVV10, with Löwdin's projections of the states", "program": "our DFT code", "known_error": "In our tests on 61 crystals, our DFT code and VASP agreed within 0.05 eV on a centre and 1 point on a share nine times in ten, but another choice of orbitals often changes a share by 10 to 60% of itself, and typically moves a centre by 0.1 eV, or by 0.3 for an early metal's d and 0.7 for a metal's p."}, "notes": ["Our DFT code projects the states on free atoms' orbitals, made orthogonal by Löwdin's method, and our own script averages over energy, so counts and shares are approximate.", "A shell's centre is the mean energy of the middle 80% of its filled states, over all its element's atoms, and its marks are the means around their 10% and 90% points. Its count includes its share of the bonds, so a formally empty shell has one too.", "What a shell has below the lowest energy that is counted, as in the 2s bands of N, O and F, is left out, so its count can be short.", "In our tests against measurement (in arXiv:1505.05245 and arXiv:2007.11150), r²SCAN put the d states of Zn and Cd 1.6 to 3.2 eV too high.", "Energies are from the valence-band top, and states are counted down to −12 eV, or −17 for Cs 5p and Cd 4d. A shell may have gaps between its marks, so its centre is a mean and needn't be a level. Weight in a distant band can pull a mark far out, and the centre too.", "The shares of the highest filled and the lowest empty state are means over any states that are degenerate with them. Those within 0.3 eV can differ, since a flatter band nearby can outweigh that state.", "The empty d shell of Cs isn't projected on, so the other atoms' shares take in part of that weight.", "These states are calculated without spin–orbit coupling, which would split Cs 5p.", "The remaining notes are on the crystal's structure and ground state.", "The gap of a halide in r²SCAN+rVV10 is typically 25 to 35% too narrow, by our tests."], "caution": "Some of these results are doubtful; see the notes after them.", "structure": {"cell": {"a": 4.511, "b": 5.296, "c": 17.171}, "sites": [["Cs", "4i", 0, 0, 0.3548], ["Cd", "2a", 0, 0, 0], ["Cl", "2d", 0.5, 0, 0.5], ["Cl", "4i", 0, 0, 0.1527], ["F", "2b", 0, 0.5, 0.5]], "relaxed_in": "r²SCAN+rVV10", "starting_structure": "a calculated one from the Alexandria database"}, "values": {"filled_shells": {"Cs 5p": {"electrons_per_atom": 6.0, "centre_eV": -5.8, "lower_mark_eV": -6.1, "upper_mark_eV": -5.3}, "Cd 4d": {"electrons_per_atom": 10.0, "centre_eV": -5.96, "lower_mark_eV": -6.3, "upper_mark_eV": -5.0}, "Cl 3p": {"electrons_per_atom": 5.7, "centre_eV": -0.87, "lower_mark_eV": -2.7, "upper_mark_eV": -0.3}, "F 2p": {"electrons_per_atom": 5.8, "centre_eV": -1.57, "lower_mark_eV": -3.6, "upper_mark_eV": -0.6}}, "shares_within_0.3_eV_of_the_valence_band_top_percent": {"Cl 3p": 77, "F 2p": 12, "Cd 4d": 9, "the rest": 2}, "shares_within_0.3_eV_of_the_conduction_band_bottom_percent": {"Cl 3p": 12, "F 2p": 1, "the rest": 87}, "shares_of_the_highest_filled_state_percent": {"Cl 3p": 88, "Cd 4d": 9, "F 2p": 2, "the rest": 2}, "shares_of_the_lowest_empty_state_percent": {"Cl 3p": 10, "the rest": 90}}, "ground_state": {"method": "r²SCAN+rVV10", "program": "our DFT code", "energy_above_hull_meV_per_atom": 23, "magnetic_order": "none"}, "notes_on_the_results": {"notes": ["The highest energy at which Cs 5p holds most of the states is −5.56 eV, with no empty range between that and the next filled states.", "The rest of the states lies in shells that aren't named, such as most elements' outer s, or in no orbital, as between the atoms. At the conduction-band bottom it is so large that the named shells are a poor description. Most metals' empty p shells aren't projected on, so their neighbours' counts and shares take in part of that weight."]}, "run_times": {"this_property": ["Our DFT code, r²SCAN+rVV10 single point with density of states (7 atoms, 6×6×6 k-mesh, 13×13×13 k-mesh for the density of states): 11 s on 16 vCPUs (AMD EPYC)."]}}